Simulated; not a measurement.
{"step": "Al(C2H5)(acac)* → Al(C2H5)* + acac*", "abbreviations": {"acac": "acetylacetonate, C5H7O2"}, "face": "NiAl(100)", "about": "Part of a network of reactions for the thermal atomic layer deposition of NiAl on itself. The slab was cut from the crystal at rev-vdW-DF2's lattice (a = 2.881 Å), and is 8.6 Å thick, with its lowest 57% of atoms held and Al outermost. In rev-vdW-DF2 its surface energy is 26% above that of the lowest face that was tried, (110), at chemical potentials midway between those of the film's equilibria with its two neighbouring solids. In rev-vdW-DF2's tests of this slab with Cl, CO and an adatom, a finer k-mesh than the energies' moved an energy of adsorption by up to 0.02 eV (1.4%), a wider cell (where the site was the same) by 0.007 eV (0.4%), and more held layers by 0.03 eV (1.9%), where the percentages are of those energies' mean size.", "method": "Plane-wave PAW DFT in our DFT code. rev-vdW-DF2 made the structures and vibrations, from starts that learned potentials proposed, and r²SCAN+rVV10, optB88-vdW and RPBE are single points on those structures. optB88-vdW is close kin to rev-vdW-DF2, so their agreement shows little, and RPBE has no dispersion, so it binds large fragments too weakly. A star marks what is adsorbed. Each fragment is alone in its cell on a clean face, where a film that grows is crowded and rough. Energies are electronic, with no zero-point energy unless they say so. The slab is Al72Ni54, with its lowest 72 atoms held, in a cell of 1.49 nm² by 27.5 Å, with a dipole correction. Its k-mesh is 2×2 shifted for structures and 3×3 shifted for energies, which are extrapolated from a Gaussian smearing of 0.2 eV. Each energy had a search for lower electronic states. rev-vdW-DF2's also tested for a magnet, and the other methods have spin only where it found one. Wavenumbers are with the slab held still, so by the reduced mass the stretch of a bond to one of its atoms is too low, by up to about half where that atom is much the lighter. Reactants and products are each at their lowest found, and apart, from runs that aren't among those timed here. Atoms count as bonded within 1.22 times the sum of their covalent radii plus 0.1 Å, and hollows of different stacking aren't told apart.", "search": "The learned potential PET-MAD began 32 scans, and refined the lowest, which it also tried at 24 other places. Another learned potential climbed from 32 copies of the lowest tops. DFT tried 3 of the lowest paths, and a lower one may exist. Moves between sites and conformers are taken to be faster than the step. One calculator jumped between all these structures, which is the likely cause of any warning on its trajectory's energy.", "known_errors": ["Against 15 barriers of small molecules on Ru, Rh, Ir and NiAl, derived from measurements (three are those of functionals that match molecular beams, one of them RPBE), the mean absolute error was 0.41 eV (46% of the mean size) in rev-vdW-DF2, 0.50 (55%) in r²SCAN+rVV10, 0.35 (39%) in optB88-vdW and 0.16 (18%) in RPBE. On average rev-vdW-DF2 put the 7 from the gas 0.56 eV (77%) too low, the 5 splittings on the surface 0.29 eV (31%) too low and the 3 recombinations 0.28 eV (22%) too high. In rev-vdW-DF2, 29 differences between them of over 0.2 eV (0.87 on average) were 58% off, and 86% had the right sign. So rev-vdW-DF2 missed our pass mark (0.2 eV and 25%, with differences under 50% off and 85% right in sign). RPBE met it. Trends between faces are barely tested. No measured case had a halogen, a precursor or a large ligand, or was on Mo or a silicide.", "In all 26 whole reactions that were checked against tabulated enthalpies (of metal halides, carbonyls and RuO₄), all four methods put the way from the gaseous precursor to the film too far uphill, by a mean 1.6 to 1.9 eV a molecule (47% to 57% of the mean size). Their spread doesn't show this error, and how it's shared among the steps is unknown.", "A random 162 steps were searched again on PET-MAD alone, about three times as hard and from another seed. In rev-vdW-DF2 its top was over 0.1 eV lower (about 14% of a typical barrier) in 24, and that much higher in 11. Only 10 of the lower ones were converged saddles that lead to the products, and those were at most 0.5 eV lower.", "As a test of the program alone, VASP made r²SCAN+rVV10 single points on the same structures for 1099 steps of smaller fragments without spin. Its barriers differed from our DFT code's by a mean 0.004 eV (0.6% of their mean size), and by at most 0.03."], "outcome": "The top is a saddle that was converged on DFT's forces, with a negative curvature along its mode. DFT relaxations from its two sides gave the structures before and after it. Those could stop at 0.05 eV/Å, so either may be a shelf and no true minimum.", "top_above_the_reactants_eV": {"rev-vdW-DF2": 0.92, "r²SCAN+rVV10": 1.1, "optB88-vdW": 1.0, "RPBE": 0.61, "range": "0.49 eV, 54% of their mean size (0.18 eV without RPBE)"}, "reaction_energy_eV": {"rev-vdW-DF2": 0.06, "r²SCAN+rVV10": 0.27, "optB88-vdW": 0.1, "RPBE": -0.23, "range": "0.50 eV, 303% of their mean size (0.21 eV without RPBE)", "signs": "differ, but only by RPBE's"}, "rates": {"about": "By transition-state theory, at kT/h over the highest in free energy of the top and the two sides, with no tunnelling, diffusion or count of equivalent paths. Where two fragments meet, a constant is per site, and is to be multiplied by both coverages. The adsorbate's atoms vibrate harmonically on a rigid slab, with imaginary modes and those under 50 cm⁻¹ raised to that, which understates the entropy of what is loosely bound.", "°C": [200, 300, 400], "forward": {"rev-vdW-DF2_zero_point_change_to_the_top_eV": 0.01, "rev-vdW-DF2_prefactor_over_the_top_at_300_°C_per_s": "3.2e+13", "log10_rate_constant_per_s": {"rev-vdW-DF2": [3.5, 5.3, 6.6], "r²SCAN+rVV10": [1.6, 3.8, 5.2], "optB88-vdW": [2.6, 4.6, 6.0], "RPBE": [6.8, 8.0, 8.9], "range": [5.2, 4.2, 3.7], "range_without_RPBE": [1.9, 1.5, 1.4]}}, "backward": {"rev-vdW-DF2_zero_point_change_to_the_top_eV": 0.04, "rev-vdW-DF2_prefactor_over_the_top_at_300_°C_per_s": "2.1e+13", "log10_rate_constant_per_s": {"rev-vdW-DF2": [3.7, 5.4, 6.6], "r²SCAN+rVV10": [4.1, 5.7, 6.9], "optB88-vdW": [3.3, 5.0, 6.3], "RPBE": [3.9, 5.6, 6.8], "range": [0.8, 0.7, 0.6], "range_without_RPBE": [0.8, 0.7, 0.6]}}}, "in_rev-vdW-DF2": {"apart": {"Al(C2H5)(acac)*": "C to 1 Al (×2); O to 1 Al (×2)", "Al(C2H5)*": "Al to 4 Al", "acac*": "C to 1 Al (×3); O to 2 Al (×2)"}, "along_the_path": {"before": {"eV_against_the_top_on_the_structures_mesh": -0.75, "parting_Al1–O14_Å": 1.94, "bonded": "Al to 3 Al; O to 1 Al (×2); C to 1 Al"}, "top": {"eV_against_the_top_on_the_structures_mesh": 0.0, "parting_Al1–O14_Å": 3.15, "bonded": "Al to 2 Al; O to 1 Al (×2); C to 1 Al (×2)"}, "after": {"eV_against_the_top_on_the_structures_mesh": -0.74, "parting_Al1–O14_Å": 4.91, "bonded": "Al to 4 Al; O to 1 Al (×2); C to 1 Al (×2)"}}, "at_the_top": {"bonds_to_the_slab_Å": {"Al1–Al(s)": [2.58, 2.58], "O14–Al(s)": [1.83], "C15–Al(s)": [2.31], "C17–Al(s)": [2.08], "O22–Al(s)": [1.77]}, "own_bonds_Å": {"Al1–C2": 1.98, "C2–C5": 1.54, "C9–C13": 1.5, "C13–O14": 1.32, "C13–C15": 1.4, "C15–C17": 1.53, "C17–C18": 1.53, "C17–O22": 1.44}, "bader_charge_e": "not given, as its basins were doubtful", "work_function_eV": {"clean": 4.24, "with_it": 3.98}, "largest_move_of_a_slab_atom_Å": 0.11, "wavenumbers_cm-1": "18 58 68 71 84 98 120 135 140 152 185 189 226 230 250 274 282 315 352 370 456 486 554 574 586 596 686 783 863 887 897 927 940 981 983 1001 1008 1050 1089 1156 1189 1210 1336 1338 1355 1363 1389 1402 1408 1417 1430 1450 1455 1463 2897 2910 2915 2918 2949 2966 2967 2971 2991 2997 3019 3037", "structure_Å": "Al1 0.00 0.00 2.13; C2 -0.16 0.28 4.08; H3 -1.23 0.24 4.34; H4 0.31 -0.59 4.58; C5 0.47 1.60 4.57; H6 1.55 1.64 4.35; H7 0.01 2.47 4.09; H8 0.36 1.72 5.66; C9 -4.90 1.00 3.24; H10 -5.41 0.14 2.77; H11 -5.64 1.75 3.54; H12 -4.41 0.62 4.15; C13 -3.84 1.56 2.34; O14 -3.06 0.65 1.79; C15 -3.73 2.94 2.10; H16 -4.47 3.53 2.66; C17 -2.45 3.71 1.84; C18 -2.16 4.61 3.04; H19 -2.01 4.01 3.95; H20 -1.24 5.19 2.86; H21 -2.98 5.32 3.21; O22 -1.32 2.83 1.66; Al(s) 1.39 0.72 0.08; Al(s) -0.71 -1.41 0.08; Al(s) -2.67 0.64 0.00; Al(s) -4.72 2.72 0.02; Al(s) -2.69 4.73 0.04; Al(s) -0.67 2.70 0.01"}}, "notes": ["Whatever has over nine atoms other than H is in a wider cell than the rest. Each energy is taken against its own cell's clean slab."], "doubts": ["Some of these results are doubtful; see the notes after them."], "notes_on_the_results": {"doubts": ["On a rigid slab the saddle has no imaginary mode, so its lowest one is left out of the rates."]}, "run_times": ["a search for a fragment's poses with the learned potential PET-MAD (148 atoms): 1,345 s on 16 vCPUs (Intel Xeon).", "a search for a step's saddles with the learned potential PET-MAD (148 atoms): 2,205 s on 16 vCPUs (Intel Xeon).", "rev-vdW-DF2 search for a saddle and its ends in our DFT code, with the learned potential PET-MAD choosing the steps, 2 runs (148 atoms): 1,706 to 2,207 s each on 16 vCPUs (Intel Xeon).", "rev-vdW-DF2 relaxation of a slab in our DFT code (126 atoms): 69 s on 16 vCPUs (Intel Xeon).", "rev-vdW-DF2 single point on a slab in our DFT code, with a search for lower electronic states, 3 runs (126 to 148 atoms): 41 to 807 s each on 16 vCPUs (AMD EPYC).", "r²SCAN+rVV10 single point on a slab in our DFT code, with a search for lower electronic states, 2 runs (126 to 148 atoms): 311 to 721 s each on 16 vCPUs (Intel Xeon).", "optB88-vdW single point on a slab in our DFT code, with a search for lower electronic states, 2 runs (126 to 148 atoms): 76 to 259 s each on 16 vCPUs (AMD EPYC, Intel Xeon).", "RPBE single point on a slab in our DFT code, with a search for lower electronic states, 2 runs (126 to 148 atoms): 68 to 196 s each on 16 vCPUs (AMD EPYC, Intel Xeon).", "searches for saddles and their ends with a learned potential, and not DFT (148 atoms): 26 s on one shared H100.", "rev-vdW-DF2 force constants of an adsorbate by finite differences in our DFT code, 4 runs (148 atoms): 912 to 1,742 s each on 16 vCPUs (AMD EPYC, Intel Xeon)."]}